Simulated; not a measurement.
{"formula": "BiMn3O8", "space_group": "P4_332", "property": "orbital make-up of the electronic states", "method": {"name": "r²SCAN+U (U = 1.7 eV on Mn), with Löwdin's projections of the states", "program": "our DFT code", "known_error": "In our tests on eleven compounds of Cr to Ni, VASP's U, which acts on other orbitals than our DFT code's, gave the d states 1 to 9 points more of the valence edge, in one made the lowest empty state another band's, and moved the d states' centre up by up to 0.4 eV and the anion's p down by up to 0.6 in the five where those were compared, while another choice of orbitals often changes a share by 10 to 60% of itself."}, "notes": ["Our DFT code projects the states on free atoms' orbitals, made orthogonal by Löwdin's method, and our own script averages over energy, so counts and shares are approximate.", "A shell's centre is the mean energy of the middle 80% of its filled states, over all its element's atoms, and its marks are the means around their 10% and 90% points. Its count includes its share of the bonds, so a formally empty shell has one too.", "What a shell has below the lowest energy that is counted, as in the 2s bands of N, O and F, is left out, so its count can be short.", "Energies are from the valence-band top, and states are counted down to −12 eV, or −17 for Bi 6s. A shell may have gaps between its marks, so its centre is a mean and needn't be a level. Weight in a distant band can pull a mark far out, and the centre too.", "The U lowers the filled states of the shell that it acts on and raises the empty ones, so these figures depend on its size.", "The shares of the highest filled and the lowest empty state are means over any states that are degenerate with them. Those within 0.3 eV can differ, since a flatter band nearby can outweigh that state.", "The rest of the states lies in shells that aren't named, such as most elements' outer s, or in no orbital, as between the atoms. Most metals' empty p shells aren't projected on, so their neighbours' counts and shares take in part of that weight.", "These states are calculated without spin–orbit coupling, which would split Bi 6p.", "The remaining notes are on the crystal's structure and ground state.", "In our tests on oxides, the gap in r²SCAN with a U missed measured ones by 0.5 eV on average, and was about as often too wide as too narrow.", "r²SCAN+U can choose the wrong magnetic order, or give one to a crystal that really has none."], "values": {"filled_shells": {"Bi 6s": {"electrons_per_atom": 1.6, "centre_eV": -8.41, "lower_mark_eV": -9.5, "upper_mark_eV": -1.0}, "Bi 6p": {"electrons_per_atom": 1.1, "centre_eV": -3.93, "lower_mark_eV": -5.6, "upper_mark_eV": -1.6}, "Mn 3d": {"electrons_per_atom": 4.8, "centre_eV": -3.83, "lower_mark_eV": -5.8, "upper_mark_eV": -1.3}, "O 2p": {"electrons_per_atom": 4.9, "centre_eV": -2.77, "lower_mark_eV": -5.2, "upper_mark_eV": -0.7}}, "shares_within_0.3_eV_of_the_valence_band_top_percent": {"O 2p": 70, "Mn 3d": 14, "Bi 6s": 13, "the rest": 3}, "shares_within_0.3_eV_of_the_conduction_band_bottom_percent": {"O 2p": 71, "Bi 6s": 16, "Mn 3d": 8, "the rest": 5}, "shares_of_the_highest_filled_state_percent": {"O 2p": 70, "Bi 6s": 17, "Mn 3d": 10, "the rest": 2}, "shares_of_the_lowest_empty_state_percent": {"O 2p": 68, "Bi 6s": 15, "Mn 3d": 8, "the rest": 8}, "other_spins_edge_below_the_valence_band_top_eV": 0.18, "other_spins_edge_above_the_conduction_band_bottom_eV": 1.76, "top_and_bottom_have_opposite_spins": true}, "structure": {"cell": {"a": 8.473}, "sites": [["Bi", "4a", 0.125, 0.125, 0.125], ["Mn", "12d", 0.125, 0.5983, 0.6517], ["O", "8c", 0.3761, 0.3761, 0.3761], ["O", "24e", 0.0707, 0.8617, 0.097]], "relaxed_in": "r²SCAN+U (U = 1.7 eV on Mn)", "starting_structure": "a calculated one from the Alexandria database"}, "ground_state": {"method": "r²SCAN+U", "program": "our DFT code", "energy_above_hull_meV_per_atom": 123, "magnetic_order": "ferromagnetic"}, "run_times": {"this_property": ["Our DFT code, r²SCAN+U single point with density of states (48 atoms, 3×3×3 k-mesh, 7×7×7 k-mesh for the density of states, spin-polarised): 4.8 min on 16 vCPUs (Intel Xeon)."]}}